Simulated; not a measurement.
{"formula": "Ba2GeAs2", "space_group": "P2_1/c", "property": "point defect", "of": {"defect": "N on As's site", "site": ["As", "4e", 0.2363, 0.6003, 0.6637]}, "method": {"name": "r²SCAN+rVV10 supercell at one k-point, searched from several starting structures in PBEsol, corrected for its size, and set against HSE06's band edges", "program": "VASP 6.6.1, with our DFT code for the band edges and the permittivity, and pydefect 0.10.1 for the correction"}, "notes": ["Charges from +2 to −2 were calculated, in a supercell of 60 atoms whose images lie 9.7 Å apart. There, at one mean-value k-point, away from Γ, VASP relaxed 18 defect structures with PBEsol, and then, with r²SCAN+rVV10, the best at each charge that the defect held. A relaxation stops, often at its first step in the second functional, once it is predicted to gain under 4 meV more in the first or 8 meV in the second, and that gain is counted. One that runs out of steps may have up to 50 meV left. The size correction (after Kumagai and Oba) uses a static permittivity of 14.9 to 18.9 by axis. Of two sites it is on the one that is lowest at a charge of 0, by 0.25 eV in PBEsol. Its other charges were started only there, and on another site its levels may differ.", "N₂ is taken as no richer than at 1000 K and 1 bar, and all else is at 0 K."], "caution": "Some of these results are doubtful; see the notes after them.", "values": {"host_band_gap_eV": 0.91, "stable_charges": [0], "transition_levels": [], "formation_energy_with_fermi_level_at_valence_band_top_eV": {"+1": 2.52, "0": 1.52, "-1": 2.61, "-2": 3.53}, "formation_energy_with_fermi_level_in_mid_gap_eV": 1.52, "growth_for_these_energies": {"favours_the_defect": "most", "chemical_potentials_from_elements_at_0_K_eV": {"N": -1.03, "As": -1.1}, "in_equilibrium_with": ["N₂ gas at 1000 K and 1 bar", "solid Ba₅As₄ (structure by analogy)", "solid BaGe₂ from the Materials Project"]}}, "structure": {"cell": {"a": 8.743, "b": 9.69, "c": 7.662, "beta": 106.04}, "sites": [["Ba", "4e", 0.0034, 0.1418, 0.2577], ["Ba", "4e", 0.4824, 0.6625, 0.1022], ["Ge", "4e", 0.3604, 0.0318, 0.9756], ["As", "4e", 0.2363, 0.6003, 0.6637], ["As", "4e", 0.2436, 0.099, 0.6671]], "relaxed_in": "r²SCAN+rVV10", "starting_structure": "a calculated one from the Materials Project"}, "ground_state": {"method": "r²SCAN+rVV10", "program": "our DFT code", "energy_above_hull_meV_per_atom": 0, "magnetic_order": "none"}, "notes_on_the_results": {"notes": ["Aligned by the mean electrostatic potential, HSE06's valence-band top lies 0.15 eV below r²SCAN+rVV10's, and its conduction-band bottom 0.10 eV above r²SCAN+rVV10's, whose gap is 0.66 eV with the supercell's settings. Unless it is said below, a deep level stays put while those edges move, so its depth changes by that edge's shift.", "The defect is neutral at every Fermi level, with no level in the gap. No negative state was found to be stable in the gap (though the crossing (0/−1) lies only 0.18 eV inside the conduction band).", "At a charge of 0, it has 1 Ge at 1.84 Å, where As had 1 Ge at 2.40 Å, and lies 0.6 Å off the site.", "At a charge of −2 it or the atoms near it can rearrange, but the best such structure that was found misses being stable by 0.18 eV where it comes nearest: it has 1 Ge at 1.89 Å, where As had 1 Ge at 2.40 Å, and lies 0.7 Å off the site.", "With the Fermi level at the valence-band top, the formation energy is 3.01 eV at a charge of +2. By these runs that charge is never stable, and in a larger cell the defect may not keep it.", "At a charge of −1, where it isn't stable, the last carriers may be the band's own, which only so small a cell holds near the defect. An electron that might trap itself beside it wasn't sought. Only the nearest neighbours are listed, so longer bonds may be left out.", "The remaining notes are on the crystal's structure and ground state.", "At its size, the gap in r²SCAN+rVV10 is typically 20 to 40% too narrow, by our tests, and can be under half the real one."], "on_the_method": {"known_error": "This sort of defect wasn't checked systematically, but donors' levels deeper than 0.1 eV were 0.4 eV from measured ones on average, and anion vacancies' 0.6 eV; formation energies were 0.5 eV off for Schottky and Frenkel pairs, nearly all in halides, and a like calculation of neutral oxygen vacancies was 0.8 eV off."}}, "run_times": {"this_property": ["Our DFT code, r²SCAN single point (20 atoms, 16 k-points): 16 s on 4 vCPUs (AMD EPYC).", "Our DFT code, r²SCAN single point (20 atoms, 72 k-points): 14 s on 16 vCPUs (AMD EPYC).", "Our DFT code, r²SCAN single point with band energies, 3 runs (20 atoms, 40 k-points): from 13 s (bands at 29 k-points) to 34 s (bands at 99 k-points) on 16 vCPUs (AMD EPYC), summing to 62 s.", "Our DFT code, HSE06 single point with band energies (20 atoms, 24 k-points, bands at 3 k-points): 4.5 min on 32 vCPUs (AMD EPYC).", "Our DFT code, r²SCAN single point with band energies (20 atoms, 36 k-points, bands at 4 k-points): 10 s on 16 vCPUs (Intel Xeon).", "Our DFT code, r²SCAN DFPT Γ-point phonons, permittivity and Born charges with their ground state (20 atoms, 40 k-points, further k-points of its own for the field's response): 3.9 min on 16 vCPUs (AMD EPYC).", "pydefect, finite-size charge corrections, 40 runs: 2 to 9 s each on 4 vCPUs (AMD EPYC), summing to 2.7 min.", "Its runs, timed or not, include those on the perfect crystal, and any on an element, but not those behind its hull of competing phases."]}}